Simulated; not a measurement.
{"formula": "Ba2CrO4", "space_group": "Pnma", "property": "band gap and magnetic moments under pressure", "method": {"name": "r²SCAN+U (U = 1 eV on Cr), from cells of slightly less and more volume with the shape and atoms relaxed, at 0 K", "program": "dft", "known_error": "In our tests of r²SCAN on nine mostly stiff crystals without moments, the gap's dE/d ln V was on average 1.0 eV from the measured one and its dE/dP 7 meV per GPa, though a soft crystal's error per GPa can be many times that, and those tests say nothing of a magnet's slopes."}, "notes": ["The remaining notes are on the crystal's structure and ground state.", "In our tests on oxides, the gap in r²SCAN with a U missed measured ones by 0.5 eV on average, and was about as often too wide as too narrow.", "r²SCAN+U can choose the wrong magnetic order, or give one to a crystal that really has none."], "caution": "Some of these results are doubtful; see the notes after them.", "values": {"gap_slope_with_pressure_meV_per_GPa": -19.5, "gap_slope_with_log_volume_eV": 1.29, "least_direct_gap_slope_with_log_volume_eV": 1.16, "log_moment_slope_with_log_volume": 0.08, "hydrostatic_bulk_modulus_GPa": 66.2}, "structure": {"cell": {"a": 7.637, "b": 5.9, "c": 10.526}, "sites": [["Ba", "4c", 0.0059, 0.25, 0.1961], ["Ba", "4c", 0.3494, 0.25, 0.9262], ["Cr", "4c", 0.2816, 0.25, 0.5783], ["O", "4c", 0.0107, 0.25, 0.9197], ["O", "4c", 0.1888, 0.25, 0.4217], ["O", "8d", 0.1915, 0.0046, 0.648]], "relaxed_in": "r²SCAN+U (U = 1 eV on Cr)", "starting_structure": "a calculated one from the Materials Project"}, "ground_state": {"method": "r²SCAN+U", "program": "dft", "energy_above_hull_meV_per_atom": 0, "band_gap_eV": 1.83, "magnetic_order": "ferrimagnetic", "kind_of_order_is_decided_in_this_method": false}, "notes_on_the_results": {"notes": ["With 2% less and more volume (steps of 0.02 in ln V), and the shape and atoms relaxed, in the same magnetic order, the pressure changes by +1.40 and −1.25 GPa, which is a bulk modulus of 66.2 GPa. Each 1% of volume changes a by 0.18%, b by 0.38% and c by 0.45%.", "The r²SCAN+U gap changes by −26 meV when squeezed and by +25 meV when stretched, so dE/d ln V is 1.29 eV and dE/dP is −19.5 meV per GPa.", "The least direct gap changes by −24 meV when squeezed and by +23 meV when stretched, so its dE/d ln V is 1.16 eV and its dE/dP is −17.5 meV per GPa.", "The integral of the spin density's size, which is 0.31 μB per atom, changes by −0.15% when squeezed and by +0.15% when stretched, so d ln m/d ln V is 0.08. The net moment doesn't change.", "In this method a strain lowers the structure's energy, so it is mechanically unstable, and these results are for it with its symmetry kept.", "The remaining notes are on the crystal's structure and ground state.", "The magnetic order is undecided, since the lowest states are too close to rank with confidence.", "The gap depends on the order: in r²SCAN+U and on the same k-points, another state, with opposed spins and no net moment, has a gap that is 0.08 eV wider."]}, "run_times": {"this_property": ["r²SCAN+U relaxation in a fixed cell, 7 runs (28 atoms, 80 k-points, spin-polarised): from 1.7 min (3 steps) to 2.8 min (5 steps) on 16 vCPUs (AMD EPYC), summing to 16 min.", "r²SCAN+U single point with band energies, 3 runs (28 atoms, 80 k-points, spin-polarised): from 73 s to 86 s (both of those: bands at 37 k-points) on 16 vCPUs (AMD EPYC), summing to 3.9 min.", "Together these used 5.2 vCPU-hours."]}}